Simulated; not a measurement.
{"formula": "Cu(O2)F2", "space_group": "C2/m", "property": "refractive index and optical absorption", "method": {"name": "r²SCAN+rVV10 by independent particles, moved to HSE06's gap, without excitons, local fields, phonons or spin–orbit coupling", "program": "dft", "known_error": "We have no test on magnets, and in our tests on 54 other crystals with direct gaps over 1.2 eV, it missed the refractive index measured below the gap by 3% on average."}, "notes": ["Local fields, which are strong in an O–O pair, would lower the index most along its bond, and can halve the birefringence.", "The onsets share the error of HSE06's gap. In our tests on nine magnetic oxides of copper, HSE06's gap was always wider than the measured one, by 1.4 eV on average.", "The remaining notes are on the crystal's structure and ground state.", "Without a U, the gap in r²SCAN+rVV10 of a compound with moments on an open d shell can be several times too narrow.", "r²SCAN+rVV10 can choose the wrong magnetic order, or give one to a crystal that really has none."], "caution": "Some of these results are doubtful; see the notes after them.", "values": {"refractive_index_at_long_wavelengths": 1.51, "electronic_permittivity": 2.28, "refractive_index_at_589_nm": 1.53, "refractive_index_at_589_nm_by_polarisation": {"at 42° from a": 1.41, "nearly perpendicular to the ac plane": 1.55, "at 45° from c": 1.62}, "birefringence_at_long_wavelengths": 0.198, "birefringence_at_589_nm": 0.206, "abbe_number": 39, "onset_of_direct_absorption_at_1_per_μm_eV": 3.84, "onset_above_band_gap_eV": 0.04, "onset_of_direct_absorption_at_10_per_μm_eV": 4.38, "direct_absorption_at_589_nm_per_μm": 0, "efficiency_of_an_ideal_solar_cell_0.5_μm_thick_by_direct_absorption_percent": 0.2}, "structure": {"cell": {"a": 6.137, "b": 2.875, "c": 7.401, "beta": 92.64}, "sites": [["Cu", "2a", 0, 0, 0], ["O", "4i", 0.0603, 0, 0.5666], ["F", "4i", 0.3562, 0, 0.8732]], "relaxed_in": "r²SCAN+rVV10", "starting_structure": "a calculated one from the Alexandria database"}, "ground_state": {"method": "r²SCAN+rVV10", "program": "dft", "energy_above_hull_meV_per_atom": 54, "magnetic_order": "ferrimagnetic", "kind_of_order_is_decided_in_this_method": false}, "notes_on_the_results": {"notes": ["Every transition is moved up by 2.50 eV, which makes the least direct gap 3.83 eV, as in HSE06. The band gap in HSE06 is 3.79 eV, and without a phonon or the flip of a spin nothing is absorbed between the two.", "The transition across r²SCAN+rVV10's least direct gap is forbidden or nearly so: its Kane energy 2|p|²/m is under 0.01 eV. No transition at that point up to 3.0 eV higher has a mean Kane energy of 1 eV.", "Some polarisation reaches 1 per μm at 3.83 eV, and at 3.96 eV all of them do, a spread of 0.14 eV. The first polarisation lies at 26° from c and the last nearly perpendicular to the bc plane, 76° apart.", "Up to 11 eV, the mean ε₂, smoothed by 0.1 eV, has 6 peaks, of which the lowest in energy and the most prominent are 0.38 at 4.4 eV, 1.5 at 5.8 eV, 1.5 at 7.3 eV and 3.8 at 10.2 eV.", "The mean indices, the absorption, its onsets and the efficiency are from n and k averaged over the three principal polarisations, whose permittivities are the eigenvalues of the complex tensor. The electronic permittivity is the mean of those eigenvalues in the static limit, and so needn't be the mean index squared.", "The shift exceeds the gap that it corrects, so the strength of the absorption near the edge is uncertain. Where that absorption is strong, the index is uncertain too, even at long wavelengths. In a magnet one shift for all transitions is crude, and those within an ion's own shell, which colour many such crystals, are missing. Its magnetic order, with its orbitals, has less symmetry than the given structure, and so adds to any difference between polarisations. Domains, or warmth, would average that part out. Local fields would lower the index and the absorption most for light polarised perpendicular to its layers. In our tests on four layered semiconductors, that index less the one within the layers was 0.2 to 0.6 too high, so a large birefringence may be half the real one, and a small one many times too small or of the wrong sign.", "The remaining notes are on the crystal's structure and ground state.", "The magnetic order is undecided, since the orders that were compared may have ended in different structures or states.", "In its magnetic order, a distortion strains the crystal by up to 0.4% and shifts atoms by up to 0.02 Å, which is averaged out in the structure that is given."]}, "run_times": {"this_property": ["HSE06 single point with band energies (10 atoms, 64 k-points, bands at 6 k-points, spin-polarised): 88 s on 16 vCPUs (Intel Xeon).", "PBEsol+U single point (10 atoms, 24 k-points, spin-polarised): 10 s on 4 vCPUs (Intel Xeon).", "PBEsol+U single point (10 atoms, 24 k-points, spin-polarised): 11 s on 16 vCPUs (Intel Xeon).", "PBEsol+U search for the lowest filling of the orbitals (10 atoms, 24 k-points, spin-polarised, light settings): 11 s on 4 vCPUs (Intel Xeon).", "HSE06 single point with band energies (10 atoms, 64 k-points, bands at 6 k-points, spin-polarised): 4.8 min on 16 vCPUs (Intel Xeon).", "r²SCAN+rVV10 single point with independent-particle optics, stopped by an error (10 atoms, 324 k-points, 30 empty bands, spin-polarised): 5.2 min on 16 vCPUs (Intel Xeon).", "r²SCAN+rVV10 single point with independent-particle optics, 2 runs (10 atoms, 324 k-points, spin-polarised): 7.3 min (1 k-point for the optics, 14 empty bands) and 66 min (30 empty bands, k·p interpolation between the k-points) on 4 vCPUs (Intel Xeon).", "Together these used 8.0 vCPU-hours."]}}